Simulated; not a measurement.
{"formula": "MgAuGa3", "space_group": "P2_1/m", "property": "plasma frequency and Fermi velocity", "method": {"name": "r²SCAN", "program": "The DFT code and BoltzTraP2 26.3.1", "known_error": "In our tests on 28 metals, its plasma frequencies missed the measured ones by 13% in the median and were mostly too high, most of all in the magnets Fe and FeSn, at 1.7 and 2.6 times the measured."}, "notes": ["BoltzTraP2 interpolated the bands from 6313 irreducible k-points. The sums over the Fermi surface are at 300 K, without spin–orbit coupling. The plasma frequency is Drude's, unscreened. All electrons are taken to have one mean free path λ, which isn't calculated. Correlations that make electrons heavier are left out."], "structure": {"cell": {"a": 5.46, "b": 5.296, "c": 6.275, "beta": 97.68}, "sites": [["Mg", "2e", 0.1309, 0.25, 0.3905], ["Au", "2e", 0.6664, 0.25, 0.5441], ["Ga", "2e", 0.9512, 0.25, 0.9071], ["Ga", "4f", 0.3693, 0.0049, 0.8193]], "relaxed_in": "r²SCAN", "starting_structure": "a calculated one from the Alexandria database"}, "values": {"plasma_frequency_eV": 5.63, "rms_fermi_velocity_1e5_m_per_s": 9.0, "resistivity_times_mean_free_path_1e-16_ohm_m2": 15.1, "lowest_plasma_frequency_eV": 4.46, "highest_plasma_frequency_eV": 6.35, "resistivity_times_mean_free_path_along_best_axis_1e-16_ohm_m2": 12.1, "resistivity_times_mean_free_path_along_worst_axis_1e-16_ohm_m2": 22.3}, "ground_state": {"method": "r²SCAN", "program": "dft", "energy_above_hull_meV_per_atom": 56, "magnetic_order": "none"}, "notes_on_the_results": {"notes": ["The plasma frequency is 6.35 eV along b, 5.90 at 6° from [10−1] and 4.46 at 14° from [101], with a root mean square of 5.63. On their own k-mesh, these sums have 0.27 states per eV and atom at the Fermi level.", "The resistivity times λ is 12.1 × 10⁻¹⁶ Ω m² along b, 13.9 at 6° from [10−1] and 22.3 at 14° from [101], with a harmonic mean of 15.1."]}, "run_times": {"this_property": ["r²SCAN single point with band energies, 13 runs (10 atoms, 250 k-points): from 7 s (bands at 129 k-points) to 40 s (bands at 1,578 k-points) on 16 vCPUs (AMD EPYC), summing to 5.9 min.", "BoltzTraP2, band interpolation and Boltzmann transport, 4 runs (10 atoms, 7 bands): from 11 s (129 irreducible k-points) to 34 s (2,277 irreducible k-points) on 4 vCPUs (AMD EPYC), summing to 67 s.", "BoltzTraP2, band interpolation and Boltzmann transport (10 atoms, 7 bands, 6,313 irreducible k-points): 1.8 min on 32 vCPUs (Intel Xeon).", "Together these used 2.6 vCPU-hours."]}}